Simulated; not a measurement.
{"property": "capture of carriers at a defect's level", "host": "α-Al₂O₃", "formula": "Al2O3", "space_group": "R-3c", "defect": "C on a site of O next to Cl on a site of O", "symbol": "C_O–Cl_O", "level": "(+1/0)", "series": ["Capture at the levels of C_O–Cl_O in α-Al₂O₃", "Capture at the (+1/0) level of C_O in α-Al₂O₃, alone and with a neighbouring defect", "Capture at the (+1/0) level of Cl_O in α-Al₂O₃, alone and with a neighbouring defect"], "method": "Every value is calculated by DFT, and not measured, in our plane-wave PAW DFT code. Each is under its method's name: the screened hybrid HSE06; DD-r²SCAN, which is r²SCAN with a share of 1/ε∞ = 0.322 of unscreened exact exchange; the middle-range hybrid HISS; or plain r²SCAN, whose gap is too narrow. The cell has 190 sites, on r²SCAN's lattice, with one mean-value k-point and smooth cutoffs centred on 510 eV (HSE06 and HISS) and 540 eV (DD-r²SCAN and r²SCAN). Each charge's start came from a search of many sites, shapes and spins in r²SCAN and HSE06, on an earlier build. HSE06 relaxed those starts. To find two states that a downhill path joins, one charge's structure is then given the other charge and relaxed. Each method relaxed both states at those spins, and followed each along the line through the minima, with closed shells kept unpolarised. Lower electronic states were searched for at both minima's structures, and not at the other points. The points take a looser SCF tolerance than the default, which moved a test's energy by under 0.2 meV. Where the carrier leaves its orbital on the defect, the difference of the two curves is extended as a straight line. Levels have Kumagai and Oba's correction (Phys. Rev. B 89, 195205), and count from that method's own band edges. The ions beyond the cell are added, as a second vibration that a point charge displaces, to the relaxation energies, Huang–Rhys factors, light, barriers and cross-sections. Cross-sections follow Alkauskas, Yan and Van de Walle (Phys. Rev. B 90, 075202), on each method's anharmonic curves. All take HSE06's electron–phonon coupling with the bands within 26 meV of the edge, uncorrected for the cell's charge, and a point charge's Sommerfeld factor at HSE06's harmonic mean mass. That analysis is by our own code. There is no spin–orbit coupling, dispersion term, vibrational entropy or narrowing of the gap by vibrations.", "lab_check": {"result": "This kind missed most of the marks that were set before it was compared with measurements. Only its levels passed. The figures are HSE06's, mostly for Si, Ge and GaN, and no gate oxide or silicon nitride was checked.", "levels": "Passed in HSE06 and DD-r²SCAN, and missed in the other two. 55 of 57 were found, and missed by 0.13 eV on average (10% of the gap), and by up to 0.67. DD-r²SCAN's missed by 0.13, HISS's by 0.18 and r²SCAN's by 0.28. Differences within a host missed by 0.14 eV, which is 90% of their mean size, though those over 0.2 eV had the right sign in 93% of pairs. The only three in oxides (Ga₂O₃ and ZnO) were all about 0.4 eV too shallow (34 to 71% of their depth). HSE06's gaps of GaN and AlN are 8% too narrow, and the other hybrids' 5 to 16% too wide. Oxides' gaps may be further off.", "relaxation_energies": "Missed. 20 were too large by 0.17 eV on average (53% of the measured mean), as an offset and not a factor, and the other hybrids' were larger still. In GaN about 0.07 eV of that comes from how the measured ones are defined. Changes within a host were good to 28%, and those over 0.1 eV had the right sign in 96% of pairs. Ten phonon energies were 37% too low, largely as they leave out the ions beyond the cell.", "light": "Missed. All 16 energies were too low, by 0.45 eV on average (17%; DD-r²SCAN's missed by 12% and HISS's by 11%) and by up to 1.3 in ZnO, though changes over 0.2 eV within a host all had the right sign. Ten widths in GaN were within 11% on average, but their order was unreliable.", "cross_sections": "Missed badly. 30 of 44 got a value. The 16 that release under three times their relaxation energy were off by a median factor of 10, and by up to 10⁵. The other 14 were off by a median factor of about 6,000, and by up to 10¹⁰ or more, nearly all too low, as were all 7 at attractive centres.", "barriers": "Missed. The cross-sections' own had a value for only 11, which missed by 0.02 eV on average, or as much as their size. Of the 16 classical barriers on the curves, 8 were under 0.1 eV, and the rest were 0.12 to 2.3 eV. So a high barrier or a small cross-section here doesn't show that the real capture is slow."}, "known_error": "A random sample, of 69 levels of 25 defects, was repeated in HSE06 in a cell about twice as large, at one k-point. In gaps over 2 eV the levels moved by 0.3% of the gap on average, the relaxation energies by 1.5% of their mean and the barriers by 5% of theirs. In narrower gaps those were 1.3%, 7% and 27%, the last mostly in a few cases. Cross-sections typically moved under twofold, but at worst by over 10⁵ (in Ge). By the later, fuller set of those repeats, about one in nine distances between the minima, and one in seven Huang–Rhys factors, moved by 10% or more. Searching 26 crossings in all coordinates changed their barriers by about 20% of their mean, and lowered 5 by over 0.1 eV. In a small cell, VASP's HSE06 repeated 172 sums of the two relaxation energies to 0.3% of their mean in the wider gaps, and to 0.5% in the narrower. In one more it ended in another electronic state, and was 55% higher. A barrier that rests on an extended curve is rough. Searching 61 defects again, with three times the random moves, found a lower state at 7 of their 183 stable charges (4%).", "definitions": "Q is the mass-weighted distance along the straight line from the higher charge's minimum (x = 0) to the lower's (x = 1). A charge's relaxation energy is its energy at the other's structure above its own minimum. Its phonon energy is from the cell's curvature along Q about that minimum, and its Huang–Rhys factor counts the phonons in its relaxation. A barrier on the curves is the least classical energy at which the two states meet, with the carrier at its band's edge. Tunnelling or a crossing off the line can make a real activation energy far lower, and a repulsive centre's field adds to it. Marcus's is (released − λ)²/4λ, for the mean relaxation energy λ, where the two are within twofold. A capture is inverted if it releases more than the final charge's relaxation energy. Light's energies are vertical ones, between the level and that band's edge. They're given where they lie in the gap and both charges keep the carrier on the defect, and don't show that it glows. A width is at half height, for a Gaussian. It takes one vibration along the line for all those in the cell, and so is narrower than they would give wherever soft and stiff ones both take part. A cross-section is for direct capture by many phonons alone, into one final structure, and is the coefficient over √(3kT/m), with the density-of-states mass. It leaves out capture through excited or hydrogen-like states, other vibrations, Auger capture and light, so a real one can be far larger. The carrier is taken to be in its band, though many oxides trap holes by themselves. A host's atom between the sites, with an empty site beside it, has sometimes just swung aside by about 1 Å, with its bonds whole. A small v is a vacancy.", "notes_with_values_in_HSE06_unless_they_name_another_method": ["Some of these results are doubtful; see the notes after them."], "band_gap_eV": {"HSE06": 8.11, "DD-r²SCAN": 10.15, "HISS": 9.45, "r²SCAN": 7.15}, "level_above_valence_band_eV": {"HSE06": 3.54, "DD-r²SCAN": 4.44, "HISS": 4.1, "r²SCAN": 2.63}, "distance_between_the_minima_u½Å": {"HSE06": 3.45, "DD-r²SCAN": 3.38, "HISS": 3.41, "r²SCAN": 3.32}, "longest_move_of_an_atom_Å": {"HSE06": 0.49, "DD-r²SCAN": 0.48, "HISS": 0.48, "r²SCAN": 0.47}, "part_of_each_relaxation_energy_from_ions_beyond_the_cell_eV": 0.39, "states": [{"charge": 1, "net_spin_μB": 0, "structure_in_HSE06": "One C lies on a 4-fold site of O, with 1 Cl at 1.94 Å and 4 Al at 1.97 to 2.09 Å. One Cl lies 0.63 Å from a 4-fold site of O, with 1 C at 1.94 Å, 4 Al at 2.16 to 2.73 Å and 4 O at 2.57 to 2.77 Å. Those two atoms are 1.94 Å apart.", "relaxation_energy_eV": {"HSE06": 1.52, "DD-r²SCAN": 1.56, "HISS": 1.56, "r²SCAN": 1.39}, "phonon_energy_meV": {"HSE06": 38, "DD-r²SCAN": 37, "HISS": 36, "r²SCAN": 35}, "Huang_Rhys_factor": {"HSE06": 33.0, "DD-r²SCAN": 35.0, "HISS": 36.0, "r²SCAN": 32.0}}, {"charge": 0, "net_spin_μB": 1, "structure_in_HSE06": "One C lies on a 4-fold site of O, with 4 Al at 1.90 to 1.97 Å. One Cl lies on a 4-fold site of O, with 4 Al at 2.15 to 2.28 Å, 1 C at 2.63 Å and 6 O at 2.67 to 2.78 Å. Those two atoms are 2.63 Å apart.", "relaxation_energy_eV": {"HSE06": 2.53, "DD-r²SCAN": 2.62, "HISS": 2.65, "r²SCAN": 2.39}, "phonon_energy_meV": {"HSE06": 40, "DD-r²SCAN": 41, "HISS": 41, "r²SCAN": 40}, "Huang_Rhys_factor": {"HSE06": 57.0, "DD-r²SCAN": 57.0, "HISS": 58.0, "r²SCAN": 53.0}}], "electron_capture": {"reaction": "C_O–Cl_O(+1) + e⁻ → C_O–Cl_O(0)", "centre": "attractive", "energy_released_eV": {"HSE06": 4.57, "DD-r²SCAN": 5.71, "HISS": 5.35, "r²SCAN": 4.52}, "barrier_rests_on_an_extended_curve_in": "DD-r²SCAN", "Marcus's_barrier_eV": {"HSE06": 0.8, "DD-r²SCAN": 1.57, "HISS": 1.25, "r²SCAN": 0.91}, "emitted_light_eV": {"HSE06": 2.04, "DD-r²SCAN": 3.09, "HISS": 2.7, "r²SCAN": 2.13}, "its_width_at_0_K_eV": {"HSE06": 0.84, "DD-r²SCAN": 0.89, "HISS": 0.89, "r²SCAN": 0.85}, "absorbed_light_that_frees_the_carrier_eV": {"HSE06": 6.1, "DD-r²SCAN": 7.26, "HISS": 6.91, "r²SCAN": 5.91}, "doubts_on_the_cross_section": "An attractive centre often captures much faster through its hydrogen-like states.", "direct_multiphonon_cross_section_at_300_K_cm²": {"HSE06": 1.4e-19, "DD-r²SCAN": 1.9e-24, "HISS": 3.3e-22, "r²SCAN": 9.3e-20}, "its_range_among_the_hybrids_in_decades": 4.9, "in_HSE06": {"coupling_eV_per_u½Å": 0.0096, "coupling_taken_at": "C_O–Cl_O(0)", "Sommerfeld_factor_at_300_K": 10.0, "coefficient_at_300_K_cm³_per_s": 2.6e-12, "cross_section_cm²": {"150 K": 6.3e-20, "450 K": 4e-19}, "its_activation_energy_near_300_K_eV": 0.06}}, "hole_capture": {"reaction": "C_O–Cl_O(0) + h⁺ → C_O–Cl_O(+1)", "centre": "neutral", "energy_released_eV": {"HSE06": 3.54, "DD-r²SCAN": 4.44, "HISS": 4.1, "r²SCAN": 2.63}, "barrier_on_the_curves_eV": {"DD-r²SCAN": "over 2.5"}, "Marcus's_barrier_eV": {"HSE06": 0.28, "DD-r²SCAN": 0.66, "HISS": 0.47, "r²SCAN": 0.07}, "emitted_light_eV": {"HSE06": 2.02, "DD-r²SCAN": 2.89, "HISS": 2.54, "r²SCAN": 1.24}, "its_width_at_0_K_eV": {"HSE06": 0.59, "DD-r²SCAN": 0.6, "HISS": 0.6, "r²SCAN": 0.58}, "absorbed_light_that_frees_the_carrier_eV": {"HSE06": 6.07, "DD-r²SCAN": 7.06, "HISS": 6.74, "r²SCAN": 5.02}, "direct_multiphonon_cross_section_at_300_K_cm²": {"HSE06": 8.8e-23, "DD-r²SCAN": "under 1e-24", "HISS": "under 1e-24", "r²SCAN": 1.8e-18}, "in_HSE06": {"coupling_eV_per_u½Å": 0.014, "coupling_taken_at": "C_O–Cl_O(+1)", "Sommerfeld_factor_at_300_K": 1.0, "coefficient_at_300_K_cm³_per_s": 7e-16, "cross_section_cm²": {"150 K": 4.8e-23, "450 K": 2.8e-22}, "its_activation_energy_near_300_K_eV": 0.05}}, "agreement_between_methods": {"the_level_lies": {"in the gap's lower half": "HSE06, DD-r²SCAN, HISS and r²SCAN"}, "the_lower_barrier_on_the_curves_is": {"the electron's": "HSE06, DD-r²SCAN and HISS", "neither, within 0.05 eV or both too high": "r²SCAN"}, "the_electron's_capture_is": {"inverted": "HSE06, DD-r²SCAN, HISS and r²SCAN"}, "the_hole's_capture_is": {"inverted": "HSE06, DD-r²SCAN, HISS and r²SCAN"}, "range_of_λ_among_the_hybrids_as_percent_of_its_mean": 4}, "atoms_in_HSE06": {"orbital_that_takes_the_carrier": "By Löwdin's projections at x = 0.4 and one k-point, which can make like atoms differ, it has 67% on C1 (mostly p) and 12% on Cl1 (mostly p), and 0% on the half of the atoms that is furthest from the defect.", "bonds_and_near_distances_that_change_most_Å_from_+1_to_0": ["C1–Cl1 1.944 → 2.625", "Al7–Cl1 2.733 → 2.279", "Al3–O1 2.469 → 2.279", "Al4–C1 2.092 → 1.971", "Al8–O2 2.050 → 1.950", "O3–Al9 2.070 → 1.975"], "columns": "atom | place at x = 0, in Å from the defect's middle | move to x = 1, in Å | moments at x = 0 and 1, in μB | Bader charges likewise", "nearest_atoms": ["C1 | 0.38 -0.45 0.77 | 0.10 -0.07 0.19 | 0.00 0.58 | -1.77 -2.32", "Cl1 | -0.38 0.45 -0.77 | -0.01 0.28 -0.40 | 0.00 0.07 | -0.73 -0.93", "Al1 | 1.15 -2.10 0.03 | 0.00 0.03 0.06 | 0.00 0.05 | 2.55 2.54", "Al2 | -1.29 -0.63 1.82 | 0.06 -0.01 -0.03 | 0.00 0.05 | 2.56 2.54", "Al3 | 1.73 0.61 -0.33 | -0.15 0.00 0.10 | 0.00 0.05 | 2.55 2.54", "Al4 | 1.06 0.86 2.26 | 0.00 -0.06 0.05 | 0.00 0.05 | 2.57 2.56", "Al5 | -1.33 -0.89 -2.24 | -0.01 0.00 0.02 | 0.00 0.00 | 2.57 2.57", "Al6 | -1.25 2.27 0.28 | 0.02 -0.02 -0.02 | 0.00 0.01 | 2.58 2.58", "O1 | 0.40 2.17 1.05 | 0.02 -0.03 -0.03 | 0.00 0.01 | -1.70 -1.71", "Al7 | -1.31 2.22 -2.63 | 0.00 -0.02 -0.02 | 0.00 0.01 | 2.58 2.58", "O2 | 2.03 -0.58 3.03 | 0.06 -0.01 0.09 | 0.00 0.04 | -1.71 -1.72", "O3 | 0.39 2.17 -3.31 | 0.01 0.05 -0.07 | 0.00 0.00 | -1.72 -1.72", "Al8 | 3.53 -0.60 4.43 | 0.00 -0.01 0.01 | 0.00 0.00 | 2.59 2.59", "Al9 | 1.15 3.50 -4.71 | -0.01 -0.01 0.00 | 0.00 0.00 | 2.59 2.59"]}, "curves_in_HSE06": {"columns": "x | Q in u½Å | the cell's energy in eV above its own minimum, of C_O–Cl_O(+1) | of C_O–Cl_O(0). Brackets mark a point that the curve leaves out, as one charge's electrons are changing their state there or before it, and a dash one that wasn't obtained.", "points": ["-0.74 | -2.56 | 2.684 | –", "-0.61 | -2.09 | 1.473 | (5.745)", "-0.45 | -1.55 | 0.654 | 4.537", "-0.31 | -1.06 | 0.254 | 3.656", "0.00 | 0.00 | 0.000 | 2.139", "0.20 | 0.69 | 0.065 | 1.367", "0.40 | 1.38 | 0.226 | 0.770", "0.60 | 2.07 | 0.456 | 0.345", "0.80 | 2.76 | 0.752 | 0.088", "1.00 | 3.45 | 1.129 | 0.000", "1.25 | 4.32 | 1.767 | 0.152", "1.50 | 5.17 | 2.623 | 0.624", "1.73 | 5.97 | 3.739 | 1.432", "1.96 | 6.74 | 5.207 | 2.640"]}, "host_crystal": {"primitive_cell_Å": ["-4.7596 0.0000 0.0000", "2.3798 -4.1219 0.0000", "-2.3798 1.3740 4.3321"], "supercell_matrix": [[-2, -3, -1], [0, 2, -1], [3, 0, -1]], "nearest_image_Å": 12.7, "means_over_directions_in_r²SCAN": {"optical_permittivity": 3.1, "static_permittivity": 10.1, "mean_longitudinal_optical_phonon_meV": 108}, "masses_of_one_band_and_valley_in_HSE06": {"electron": {"density_of_states": 0.38, "harmonic_mean": 0.38}, "hole": {"density_of_states": 2.1, "harmonic_mean": 0.9}}}, "notes_on_the_results": {"notes_with_values_in_HSE06_unless_they_name_another_method": ["At the other charge's structure C_O–Cl_O(+1) has a lower electronic state than the one whose values are given: by 0.13 eV in DD-r²SCAN (net spin 0 μB), 0.05 eV in HISS (net spin 0 μB) and 0.09 eV in r²SCAN (net spin 0 μB).", "In DD-r²SCAN the bound on the hole's barrier holds only on this straight line. Two parabolas with the mean relaxation energy would cross at under half that height, so a bent path may be far lower."]}, "run_times": ["HSE06 relaxation and search for lower electronic states in our DFT code, 3 runs (190 atoms): 19 to 22 s each on one H100.", "HSE06 in our DFT code: both charges' relaxations, the points of both curves, and the searches for lower electronic states (190 atoms): 155 s on one H100.", "HSE06 relaxation of the perfect supercell, and band edges in the primitive cell, in our DFT code (190 atoms): 22 s on one H200.", "HSE06 electron–phonon couplings with the band edges in our DFT code (190 atoms): 130 s on one H100.", "DD-r²SCAN in our DFT code: both charges' relaxations, the points of both curves, and the searches for lower electronic states (190 atoms): 197 s on one H100.", "DD-r²SCAN relaxation of the perfect supercell, and band edges in the primitive cell, in our DFT code (190 atoms): 14 s on one H200.", "HISS in our DFT code: both charges' relaxations, the points of both curves, and the searches for lower electronic states (190 atoms): 222 s on one H100.", "HISS relaxation of the perfect supercell, and band edges in the primitive cell, in our DFT code (190 atoms): 28 s on one H200.", "r²SCAN in our DFT code: both charges' relaxations, the points of both curves, and the searches for lower electronic states (190 atoms): 665 s on 32 vCPUs (Intel Xeon 6975P-C).", "r²SCAN relaxation of the perfect supercell, and band edges in the primitive cell, in our DFT code (190 atoms): 12 s on 32 vCPUs (AMD EPYC)."]}